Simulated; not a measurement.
{"material": "amorphous Al₀.₇P₀.₃O₁.₃₁N₀.₃₃ on GaN", "family": "amorphous insulators on GaN and silicon carbide", "design": {"channel": "GaN", "host": "Al", "guest": "P", "share": 0.3, "nitrogen": 0.2}, "what": "one cell of amorphous Al₀.₇P₀.₃O₁.₃₁N₀.₃₃", "formula": "Al33N15O62P14", "method": "Quenched from the melt with the learned potential PET-MAD, which also gave the vibrations, and relaxed with its cell in r²SCAN (our DFT code). The gap with vibrations is from one snapshot, so its difference from the gap at rest is noisy. A gap is at Γ. It passes over one filled level for every 20 anions, and up to as many empty ones that are spread over fewer than ten atoms. The optical permittivity is from r²SCAN in VASP.", "check_against_measurements": {"summary": "Barriers for holes were compared with 18 photoemission values from three groups, mostly of simple oxides on GaN. A change of insulator within one group's values was 0.63 eV off, against 1.03 eV for predicting no change, but among the metal oxides alone it was hardly better than predicting no change. Barriers for electrons failed the same check (1.6 eV off, no better than no change), and oxynitrides, the interface's own dipole and the other properties are unchecked.", "properties": {"barrier for holes": {"bar": "missed, with an error in a change of 0.63 eV, where 0.5 was allowed and predicting no change gives 1.03", "least_change_taken_as_resolved": "0.65 eV"}}, "failed": {"barrier for electrons": "an error in a change of 1.63 eV, against a bar of 0.50 and 1.60 for predicting no change"}}, "known_limit": "Against 12 measured cases on GaN and SiC, ten of this method's conduction edges were within about 0.8 eV, as often high as low. MgO's was about 3 eV too low, and that of an oxide of Al and Ti 1.5 eV too high. So a change in the barrier for electrons between insulators was no better than predicting none.", "caveats": ["By our own rule, a cell is partly crystallised if its cations' strongest Bragg peak is over half a perfect crystal's. Glassy ones have 0.15 to 0.4 of it, and some lie between.", "The hybrid's gaps of these glasses can miss those of real films by about 2 eV either way. Silica's is 9.9 eV against a measured 8.9 (Afanas'ev and Stesmans, 2000), and MgO's barriers on GaN are 2.3 eV for holes and 0.1 for electrons, against a measured 1.2 and 2.8 (Supardan and colleagues, 2019)."], "quench_ps": 13.8, "partly_crystallised": false, "density_g_cm3": 2.453, "optical_permittivity_zz": 2.467, "gap_ev": {"r2scan": 3.868, "hse06": 4.864, "dielectric_dependent_pbe0": 7.028, "dielectric_dependent_pbe0_with_vibrations": 6.331}, "cations": {"Al": {"anions_around": 4.182, "median_bond_angstrom": 1.8}, "P": {"anions_around": 3.929, "median_bond_angstrom": 1.544}}, "largest_force_left_ev_angstrom": 0.041, "structure_from_learned_potential": {"lattice_angstrom": [[11.965, 0.0, 0.0], [0.0, 11.965, 0.0], [0.0, 0.0, 11.965]], "sites_fractional": [["O", 0.3654, 0.3819, 0.3721], ["O", 0.359, 0.9842, 0.5311], ["N", 0.9231, 0.5141, 0.7744], ["O", 0.2056, 0.9421, 0.9614], ["O", 0.8614, 0.296, 0.3906], ["O", 0.4784, 0.6329, 0.8974], ["O", 0.2275, 0.8008, 0.134], ["P", 0.0827, 0.3622, 0.9922], ["N", 0.2417, 0.6838, 0.3472], ["O", 0.5985, 0.8416, 0.4], ["O", 0.4247, 0.5483, 0.72], ["N", 0.5993, 0.5543, 0.1144], ["N", 0.3901, 0.4141, 0.1265], ["N", 0.7922, 0.6714, 0.755], ["Al", 0.4947, 0.617, 0.6035], ["O", 0.4524, 0.5621, 0.3169], ["Al", 0.5566, 0.5129, 0.4138], ["Al", 0.1144, 0.8488, 0.8851], ["O", 0.2659, 0.337, 0.5779], ["P", 0.122, 0.3746, 0.3126], ["O", 0.3858, 0.9831, 0.1297], ["P", 0.1777, 0.4254, 0.5494], ["P", 0.3743, 0.1028, 0.1809], ["Al", 0.1325, 0.9099, 0.0902], ["Al", 0.5065, 0.8609, 0.2837], ["P", 0.7806, 0.2311, 0.0684], ["Al", 0.4594, 0.5841, 0.1698], ["O", 0.1516, 0.0023, 0.3993], ["O", 0.8169, 0.5423, 0.1597], ["Al", 0.9589, 0.5007, 0.163], ["Al", 0.0318, 0.6919, 0.0113], ["Al", 0.3518, 0.9509, 0.9899], ["O", 0.64, 0.7947, 0.8655], ["O", 0.0624, 0.8522, 0.7564], ["P", 0.7896, 0.2489, 0.6905], ["P", 0.3193, 0.4635, 0.0283], ["Al", 0.1265, 0.1737, 0.1692], ["N", 0.4222, 0.8808, 0.7503], ["O", 0.4503, 0.7443, 0.2017], ["O", 0.6949, 0.6547, 0.2867], ["P", 0.8447, 0.5855, 0.8545], ["O", 0.7255, 0.3106, 0.781], ["Al", 0.8905, 0.597, 0.6531], ["N", 0.6046, 0.046, 0.5467], ["P", 0.6999, 0.5805, 0.1848], ["O", 0.1025, 0.3754, 0.447], ["Al", 0.1234, 0.6167, 0.2745], ["N", 0.1944, 0.48, 0.2738], ["O", 0.9945, 0.6009, 0.3364], ["N", 0.2343, 0.5379, 0.5116], ["Al", 0.3999, 0.3509, 0.5137], ["Al", 0.3497, 0.8572, 0.6141], ["O", 0.9839, 0.434, 0.0303], ["Al", 0.0393, 0.0244, 0.3129], ["Al", 0.2922, 0.9969, 0.3983], ["O", 0.3915, 0.7218, 0.559], ["O", 0.0828, 0.3508, 0.8661], ["O", 0.9673, 0.8986, 0.5372], ["O", 0.2026, 0.8052, 0.5807], ["Al", 0.6831, 0.0075, 0.6708], ["O", 0.6978, 0.3184, 0.0202], ["O", 0.6613, 0.1478, 0.3584], ["Al", 0.0566, 0.8147, 0.6187], ["Al", 0.6795, 0.3928, 0.8966], ["O", 0.3516, 0.0974, 0.3067], ["O", 0.2803, 0.159, 0.1163], ["O", 0.6689, 0.4274, 0.3897], ["O", 0.5916, 0.0159, 0.7856], ["Al", 0.6124, 0.1212, 0.2224], ["Al", 0.3121, 0.7769, 0.2553], ["O", 0.7934, 0.9704, 0.4446], ["O", 0.8242, 0.2954, 0.1832], ["O", 0.8715, 0.1981, 0.9936], ["O", 0.4713, 0.4821, 0.5295], ["O", 0.0513, 0.6207, 0.1372], ["P", 0.6882, 0.7606, 0.751], ["O", 0.7107, 0.1356, 0.1186], ["O", 0.7782, 0.1227, 0.6951], ["Al", 0.7862, 0.3968, 0.4666], ["O", 0.4301, 0.0361, 0.908], ["Al", 0.3101, 0.5276, 0.3694], ["N", 0.345, 0.4659, 0.9015], ["O", 0.1876, 0.4355, 0.0338], ["P", 0.8853, 0.8814, 0.4387], ["O", 0.6062, 0.6301, 0.4936], ["O", 0.3922, 0.8111, 0.9647], ["O", 0.0913, 0.4332, 0.6423], ["P", 0.4505, 0.5193, 0.8413], ["O", 0.9517, 0.9053, 0.3294], ["Al", 0.925, 0.6399, 0.4514], ["O", 0.5505, 0.4393, 0.8496], ["N", 0.9849, 0.1613, 0.2651], ["Al", 0.4894, 0.7722, 0.8492], ["N", 0.4824, 0.2316, 0.5206], ["O", 0.9117, 0.2863, 0.6896], ["Al", 0.0028, 0.3884, 0.7496], ["O", 0.9098, 0.6523, 0.9436], ["O", 0.163, 0.7089, 0.9319], ["N", 0.9977, 0.3832, 0.2568], ["O", 0.3671, 0.8851, 0.3342], ["N", 0.1891, 0.2685, 0.2719], ["O", 0.0264, 0.8413, 0.0134], ["O", 0.5873, 0.9811, 0.2602], ["O", 0.4118, 0.0954, 0.7127], ["Al", 0.2858, 0.7228, 0.0137], ["Al", 0.6842, 0.7273, 0.4198], ["O", 0.7362, 0.287, 0.5706], ["Al", 0.456, 0.0946, 0.5726], ["Al", 0.651, 0.9911, 0.4079], ["O", 0.8525, 0.5236, 0.5242], ["Al", 0.2532, 0.6878, 0.5042], ["O", 0.3277, 0.598, 0.0776], ["N", 0.8304, 0.7586, 0.4419], ["P", 0.4636, 0.0066, 0.7875], ["O", 0.5817, 0.7057, 0.6984], ["O", 0.483, 0.1699, 0.1693], ["O", 0.1105, 0.0198, 0.1763], ["P", 0.917, 0.2715, 0.2771], ["Al", 0.624, 0.1978, 0.4926], ["O", 0.0913, 0.2498, 0.0468], ["O", 0.7272, 0.8628, 0.6828], ["Al", 0.3183, 0.3437, 0.2394], ["O", 0.7551, 0.5186, 0.9141], ["O", 0.9945, 0.6781, 0.5833]]}, "structure_after_r2scan": {"lattice_angstrom": [[11.989, -0.154, -0.323], [-0.154, 11.729, -0.145], [-0.323, -0.145, 12.174]], "sites_fractional": [["O", 0.343, 0.3668, 0.356], ["O", 0.3597, 0.9797, 0.5274], ["N", 0.9266, 0.5204, 0.7696], ["O", 0.2098, 0.9547, 0.9635], ["O", 0.8587, 0.3142, 0.4067], ["O", 0.4804, 0.6335, 0.8913], ["O", 0.2305, 0.8142, 0.1334], ["P", 0.0867, 0.3657, 0.9788], ["N", 0.2459, 0.6862, 0.344], ["O", 0.6032, 0.8303, 0.4071], ["O", 0.4384, 0.5242, 0.7198], ["N", 0.5944, 0.5588, 0.1194], ["N", 0.3763, 0.4274, 0.1312], ["N", 0.7899, 0.673, 0.76], ["Al", 0.4904, 0.6065, 0.6056], ["O", 0.4505, 0.5528, 0.3186], ["Al", 0.5481, 0.4998, 0.419], ["Al", 0.1135, 0.856, 0.8868], ["O", 0.2554, 0.3298, 0.5651], ["P", 0.1074, 0.3728, 0.2982], ["O", 0.3851, 0.002, 0.1236], ["P", 0.1696, 0.4198, 0.5348], ["P", 0.3972, 0.1187, 0.1866], ["Al", 0.1378, 0.9289, 0.0889], ["Al", 0.5148, 0.8514, 0.2889], ["P", 0.7881, 0.2209, 0.0914], ["Al", 0.4542, 0.5753, 0.1742], ["O", 0.1639, 0.0003, 0.3731], ["O", 0.8142, 0.543, 0.1545], ["Al", 0.9544, 0.499, 0.148], ["Al", 0.0354, 0.7009, 0.0159], ["Al", 0.3579, 0.9662, 0.9847], ["O", 0.6415, 0.7985, 0.8662], ["O", 0.0719, 0.8608, 0.7553], ["P", 0.7939, 0.2443, 0.6931], ["P", 0.3193, 0.4726, 0.0223], ["Al", 0.0467, 0.1872, 0.149], ["N", 0.4264, 0.8822, 0.7503], ["O", 0.4489, 0.7377, 0.2052], ["O", 0.7039, 0.6114, 0.3112], ["P", 0.8492, 0.5849, 0.852], ["O", 0.7326, 0.3027, 0.7838], ["Al", 0.8854, 0.6092, 0.6564], ["N", 0.6044, 0.0476, 0.5475], ["P", 0.6998, 0.5711, 0.191], ["O", 0.0957, 0.3649, 0.4306], ["Al", 0.116, 0.6226, 0.2793], ["N", 0.1763, 0.4826, 0.2664], ["O", 0.9977, 0.6127, 0.349], ["N", 0.2261, 0.5336, 0.4981], ["Al", 0.3833, 0.3403, 0.4972], ["Al", 0.3522, 0.8555, 0.6133], ["O", 0.9854, 0.4284, 0.0214], ["Al", 0.0381, 0.0311, 0.3082], ["Al", 0.3047, 0.0018, 0.3894], ["O", 0.3916, 0.7159, 0.5626], ["O", 0.0837, 0.3578, 0.8546], ["O", 0.9819, 0.9027, 0.5341], ["O", 0.2057, 0.8016, 0.5794], ["Al", 0.6817, 0.0073, 0.6721], ["O", 0.7257, 0.2968, 0.0106], ["O", 0.6716, 0.1426, 0.3665], ["Al", 0.0654, 0.8184, 0.6203], ["Al", 0.6884, 0.3822, 0.8969], ["O", 0.3684, 0.1059, 0.3065], ["O", 0.3204, 0.2004, 0.1294], ["O", 0.6433, 0.3892, 0.4197], ["O", 0.5982, 0.0239, 0.7868], ["Al", 0.6365, 0.1054, 0.229], ["Al", 0.3142, 0.7786, 0.2542], ["O", 0.8003, 0.9746, 0.4577], ["O", 0.7905, 0.2907, 0.2083], ["O", 0.9064, 0.1972, 0.0644], ["O", 0.4515, 0.478, 0.52], ["O", 0.0421, 0.6282, 0.1405], ["P", 0.6846, 0.7604, 0.7544], ["O", 0.7212, 0.1133, 0.1157], ["O", 0.7878, 0.1158, 0.6985], ["Al", 0.7755, 0.398, 0.4845], ["O", 0.4389, 0.0457, 0.9034], ["Al", 0.3041, 0.5187, 0.3594], ["N", 0.3507, 0.4589, 0.9005], ["O", 0.1857, 0.4509, 0.0192], ["P", 0.8895, 0.8861, 0.4414], ["O", 0.6076, 0.6163, 0.5022], ["O", 0.3943, 0.8215, 0.9628], ["O", 0.0861, 0.4307, 0.6249], ["P", 0.4572, 0.5108, 0.8438], ["O", 0.9457, 0.9128, 0.3326], ["Al", 0.9253, 0.6421, 0.4579], ["O", 0.5565, 0.432, 0.8673], ["N", 0.9571, 0.163, 0.2834], ["Al", 0.4896, 0.7762, 0.8533], ["N", 0.4734, 0.2274, 0.5116], ["O", 0.9147, 0.286, 0.6913], ["Al", 0.008, 0.3979, 0.7371], ["O", 0.9148, 0.6547, 0.9433], ["O", 0.1605, 0.7152, 0.9347], ["N", 0.9756, 0.3856, 0.2515], ["O", 0.3802, 0.8909, 0.3282], ["N", 0.1564, 0.2644, 0.2428], ["O", 0.0303, 0.8522, 0.0101], ["O", 0.6045, 0.9659, 0.2639], ["O", 0.419, 0.0993, 0.709], ["Al", 0.2871, 0.737, 0.0143], ["Al", 0.6863, 0.7142, 0.4296], ["O", 0.7351, 0.2844, 0.5799], ["Al", 0.4601, 0.0928, 0.5717], ["Al", 0.6579, 0.9889, 0.4188], ["O", 0.8426, 0.5308, 0.5288], ["Al", 0.2536, 0.6846, 0.4979], ["O", 0.332, 0.608, 0.0632], ["N", 0.8316, 0.7606, 0.4435], ["P", 0.4702, 0.0123, 0.7859], ["O", 0.5795, 0.6999, 0.6993], ["O", 0.5155, 0.1684, 0.1818], ["O", 0.0811, 0.0365, 0.1629], ["P", 0.8984, 0.2783, 0.2953], ["Al", 0.6157, 0.2124, 0.4819], ["O", 0.1035, 0.2495, 0.0252], ["O", 0.7229, 0.8618, 0.6864], ["Al", 0.298, 0.3245, 0.2162], ["O", 0.7668, 0.5101, 0.9099], ["O", 0.9928, 0.6827, 0.5915]]}, "run_times": ["r²SCAN and HSE06 on the channel's crystal in our DFT code (4 atoms): 11 s on 16 vCPUs (Intel Xeon).", "melt, quench and vibrations of the glass with PET-MAD, 6 runs (124 atoms): 2,501 to 3,878 s each on 4 vCPUs (AMD EPYC).", "r²SCAN relaxation of the glass in our DFT code, with no result: 490 s on 16 vCPUs (AMD EPYC).", "r²SCAN relaxation of the glass in our DFT code, 5 runs (124 atoms): 137 to 639 s each on 16 vCPUs (AMD EPYC, Intel Xeon).", "levels of the glass in our DFT code, once with HSE06 and twice with dielectric-dependent PBE0, 5 runs (124 atoms): 275 to 409 s each on 16 vCPUs (AMD EPYC, Intel Xeon).", "melt and quench of the insulator on the channel with PET-MAD, 10 runs (308 atoms): 1,383 to 1,779 s each on 16 vCPUs (AMD EPYC, Intel Xeon).", "r²SCAN relaxation of the stack in our DFT code, 10 runs (398 atoms): 393 to 882 s each on 16 vCPUs (AMD EPYC, Intel Xeon)."]}